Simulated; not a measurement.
{"formula": "Y4PNSe2", "space_group": "P2/m", "property": "band gap", "method": {"name": "HSE06, without phonons or spin–orbit coupling", "program": "dft", "known_error": "In our tests HSE06 closed several narrow gaps, of up to 0.3 eV, and an optical one of 0.75 eV. A zero can also be false where the real crystal has a lower symmetry."}, "notes": ["The calculation keeps the crystal's symmetry, so it could miss a gap that needs orbitals or charges to order, or atoms to pair."], "structure": {"cell": {"a": 6.706, "b": 3.857, "c": 6.938, "beta": 108.67}, "sites": [["Y", "2m", 0.2818, 0, 0.7924], ["Y", "2n", 0.261, 0.5, 0.2152], ["P", "1a", 0, 0, 0], ["N", "1e", 0.5, 0.5, 0], ["Se", "1f", 0, 0.5, 0.5], ["Se", "1g", 0.5, 0, 0.5]], "relaxed_in": "r²SCAN", "starting_structure": "a calculated one from the Alexandria database"}, "values": {"band_gap_eV": 0.0}, "ground_state": {"method": "r²SCAN", "program": "dft", "energy_above_hull_meV_per_atom": 88, "band_gap_eV": 0.0, "magnetic_order": "none"}, "run_times": {"this_property": ["HSE06 single point with band energies (8 atoms, 96 k-points, bands at 4 k-points): 30 s on 16 vCPUs (Intel Xeon)."]}}